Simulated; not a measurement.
{"formula": "LaAuAs", "space_group": "P3m1", "property": "Mössbauer parameters", "of": {"nucleus": "197Au"}, "method": {"name": "r²SCAN", "program": "dft", "known_error": "Those of linear gold(I) were 11 to 38% too small, and those of square-planar gold(III) up to 1.9 mm/s off, most of all where the measured one is near zero."}, "notes": ["Spin–orbit coupling is left out, which can move the gradients at and beside Au. In our tests it moved some heavy elements' by next to nothing, and Bi's in Bi₂Se₃ by over half.", "The line was fitted to shifts from −1.47 to +2.45 mm/s, so one outside that range may be further off."], "caution": "The crystal's structure or ground state is in some doubt; see the notes after the results.", "values": {"sites": {"Au": {"isomer_shift_mm_per_s": null, "quadrupole_splitting_mm_per_s": 0.57, "Vzz_1e21_V_per_m2": 5.36, "asymmetry": 0, "Vzz_axis": "along c"}}}, "structure": {"cell": {"a": 4.401, "c": 4.301}, "sites": [["La", "1a", 0, 0, 0], ["Au", "1b", "1/3", "2/3", 0.4405], ["As", "1c", "2/3", "1/3", 0.5508]], "relaxed_in": "r²SCAN", "starting_structure": "a calculated one from the Alexandria database"}, "ground_state": {"method": "r²SCAN", "program": "dft", "energy_above_hull_meV_per_atom": 108, "magnetic_order": "none"}, "notes_on_the_results": {"notes": ["The parameters are for atoms at rest. Velocities are for the γ ray of 77.3 keV. The splitting has the sign of eQVzz, for the ground level's tabulated quadrupole moment Q of +547 mb (Stone, IAEA, INDC(NDS)-0833, 2021).", "At Au the isomer shift comes out as +3.51 mm/s.", "By Löwdin's projections in the DFT code, Au's d orbitals hold 9.55 electrons, and dxy + dx²−y² − (dxz + dyz)/2 − dz² is −0.04, with z along the axis of Vzz. These counts move charge from anions to cations, so they compare only between sites with like neighbours, and to about 0.03 electron. A positive imbalance makes Vzz more positive, but uneven p orbitals, which aren't counted, often outweigh it.", "The isomer shift is against a source in Pt, from the density at the nucleus by a straight line that is fitted to the measured shifts of 12 sites. It misses those by nearly a fifth of their range, so the shift isn't given as a value.", "The remaining notes are on the crystal's structure and ground state.", "Another structure of this formula, one built by analogy with a form of LaAuSb, in space group P6_3/mmc, lies 33 meV per atom below the crystal."]}, "run_times": {"this_property": ["r²SCAN single point with electric field gradients (3 atoms, 16,250 k-points): 2.7 min on 4 vCPUs (Intel Xeon).", "r²SCAN single point with electric field gradients on a coarser k-mesh as a check (3 atoms, 6,174 k-points): 61 s on 4 vCPUs (Intel Xeon).", "r²SCAN single point (3 atoms, 3,600 k-points): 51 s on 4 vCPUs (Intel Xeon).", "Together these used 18 vCPU-minutes."]}}